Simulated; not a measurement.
{"formula": "SrSb2F12", "space_group": "P-1", "property": "point defect", "of": {"defect": "interstitial H"}, "method": {"name": "r²SCAN+rVV10 supercell at one k-point, searched from several starting structures in PBEsol, corrected for its size, and set against HSE06's band edges", "program": "VASP 6.6.1, with our DFT code for the band edges and the permittivity, and pydefect 0.10.1 for the correction", "known_error": "Hydrogen's levels were 0.07 eV from measured ones on average in eight semiconductors, though in wide gaps it came out deep where a shallow state is also seen; formation energies were 0.5 eV off for Schottky and Frenkel pairs, nearly all in halides, and a like calculation of neutral oxygen vacancies was 0.8 eV off."}, "notes": ["Charges from +1 to −3 were calculated, in a supercell of 60 atoms whose images lie 9.6 Å apart. There, at one mean-value k-point, away from Γ, VASP relaxed 17 defect structures with PBEsol, and then, with r²SCAN+rVV10, the best at each charge that the defect held. A relaxation stops, often at its first step in the second functional, once it is predicted to gain under 4 meV more in the first or 8 meV in the second, and that gain is counted. One that runs out of steps may have up to 50 meV left. The size correction (after Kumagai and Oba) uses a static permittivity of 5.1 to 7.5 by axis.", "A charge more negative than −1 would be unusual for this defect, and isn't counted. Its last electrons may be trapped on the host's atoms beside it. Whether a charge more negative than −1 is stable isn't known, since that turns on an energy that this method can't give.", "Only its likeliest places were calculated, so a lower one may have been missed. Only the nearest neighbours are listed, so longer bonds may be left out. HSE06 often makes so wide a gap too narrow, by a few tenths of an eV or, in the widest, by over 2 eV, so levels may lie further from one edge or both than is given, and one just inside the true gap may be missed. The edges' error also passes into the formation energies of charged states, and of those with a shallow or localised carrier.", "The remaining notes are on the crystal's structure and ground state.", "The gap of a halide in r²SCAN+rVV10 is typically 25 to 35% too narrow, by our tests."], "caution": "Some of these results are doubtful; see the notes after them.", "values": {"host_band_gap_eV": 7.24, "stable_charges": [1, -1], "further_charges_may_be_stable": true, "transition_levels": [{"charges": "+1/-1", "above_valence_band_eV": 5.15, "below_conduction_band_eV": 2.09}], "formation_energy_with_fermi_level_at_valence_band_top_eV": {"+1": -3.84, "0": 1.39, "-1": 6.46}, "formation_energy_with_fermi_level_in_mid_gap_eV": -0.22, "growth_for_these_energies": {"favours_the_defect": "most", "chemical_potentials_from_elements_at_0_K_eV": {"H": -0.79}, "in_equilibrium_with": ["solid SbF₃ from the Materials Project", "solid SrSbF₅ from the Materials Project", "solid SrSb₂H₂F₁₄ (structure by analogy)"]}, "capture_of_a_carrier": {"charge_before": -1, "captures": "hole", "zero_phonon_line_eV": 5.07, "relaxation_energy_eV": 1.76, "mean_phonon_energy_meV": 47, "huang_rhys_factor": 37.7, "classical_barrier_to_nonradiative_capture_eV": 1.55, "emission_peak_if_radiative_eV": 3.31, "emission_width_at_300_K_eV": 0.8}}, "structure": {"cell": {"a": 4.785, "b": 4.815, "c": 8.762, "alpha": 100.92, "beta": 91.37, "gamma": 97.77}, "sites": [["Sr", "1a", 0, 0, 0], ["Sb", "2i", 0.4113, 0.3062, 0.7246], ["F", "2i", 0.1704, 0.9541, 0.717], ["F", "2i", 0.1295, 0.4531, 0.8615], ["F", "2i", 0.2404, 0.4049, 0.555], ["F", "2i", 0.3559, 0.3358, 0.2115], ["F", "2i", 0.3041, 0.8594, 0.3832], ["F", "2i", 0.4425, 0.7946, 0.0872]], "relaxed_in": "r²SCAN+rVV10", "starting_structure": "a guess, made by putting other elements into another crystal's structure, and relaxing or resizing it with learned potentials"}, "ground_state": {"method": "r²SCAN+rVV10", "program": "our DFT code", "energy_above_hull_meV_per_atom": 0, "magnetic_order": "none"}, "notes_on_the_results": {"notes": ["Aligned by the mean electrostatic potential, HSE06's valence-band top lies 1.13 eV below r²SCAN+rVV10's, and its conduction-band bottom 0.50 eV above r²SCAN+rVV10's, whose gap is 5.61 eV with the supercell's settings. These values leave out spin–orbit coupling, which hardly changes the ground state's gap. Unless it is said below, a deep level stays put while those edges move, so its depth changes by that edge's shift.", "The level (+1/−1) takes more than one electron at once, but there the charge 0 lies 0.08 eV higher, so near that a negative U isn't shown.", "At a charge of +1, it has 2 F at 1.17 Å. At a charge of −1, it has 1 F at 0.95 Å, and 2 F atoms have moved 0.8 to 0.9 Å off their sites. At a charge of −3, it has 1 F at 0.97 Å, and 2 F atoms have moved 1.3 to 1.5 Å off their sites.", "From H₂ gas at 1000 K and 1 bar, whatever else that would form, H⁺ costs −3.92 eV with the Fermi level at the valence-band top.", "At a charge of −1 the defect can capture a hole from the valence-band top, which frees 5.07 eV. The atoms then move, by 7.0 amu^½ Å in mass-weighted distance, and give 1.76 eV to phonons, so the emission peaks at 3.31 eV. Of that relaxation, 0.49 eV is the correction for the cell's size, mostly for the ions' polarisation beyond it. The motion and its forces are only those within the cell. By the forces that set off that motion, the phonons' mean energy is 47 meV, and so the Huang–Rhys factor is 38. That makes the band 0.68 eV wide at half its height in the cold, and 0.80 eV at 300 K. The two states' parabolas cross 1.6 eV up, which is the classical barrier to capture without light. Any error in HSE06's gap passes into these energies. This capture is at the level (0/−1), 5.07 eV above the valence-band top and 2.17 eV below the conduction-band bottom. That isn't among the levels above, since the state at a charge of 0 misses being stable by 0.08 eV where it comes nearest. In that state, with one unpaired electron and 41% of the atoms' spin on one Sb, it has 1 F at 0.98 Å. Stiff modes rule the phonons' mean energy, so the Huang–Rhys factor is a lower bound. The hole is taken from its band's edge, though by this method it first traps itself in this crystal, by 1.61 eV, which would lower the zero-phonon line by as much. In our tests in GaN, this method's emission peaks were 0.15 to 0.9 eV too low.", "At a charge of −3 at least one starting structure didn't settle, or rearranged the whole cell, and is left out. In r²SCAN+rVV10 the lowest state at a charge of −1 came from the proton's own structure, and lies 0.45 eV below the best from the other starting structures.", "These numbers aren't settled, and are only for information. With the Fermi level at the valence-band top, the formation energy came out at 13.68 eV at a charge of −2 and 19.44 eV at −3. Counted from the valence-band top, the runs put the level (−1/−3) at 6.49 eV.", "F₂ and H₂ are taken as no richer than at 1000 K and 1 bar, and all else is at 0 K. Steam and hydrogen's other gaseous compounds are counted only as solids at 0 K, so in a crystal that hydrogen reduces easily the true formation energy is higher. With the Fermi level less than 3.84 eV above the valence-band top, or less than 0.78 eV below the conduction-band bottom, its energy is below zero, so it would form until it had pushed the Fermi level back.", "The remaining notes are on the crystal's structure and ground state.", "The crystal's relaxation moved far from the starting structure."]}, "run_times": {"this_property": ["Our DFT code, r²SCAN single point (15 atoms, 48 k-points): 12 s on 4 vCPUs (AMD EPYC).", "Our DFT code, r²SCAN single point (15 atoms, 216 k-points): 10 s on 16 vCPUs (AMD EPYC).", "Our DFT code, r²SCAN single point with band energies (15 atoms, 48 k-points, bands at 175 k-points): 14 s on 16 vCPUs (AMD EPYC).", "Our DFT code, r²SCAN single point with band energies (15 atoms, 48 k-points, bands at 15 k-points): 13 s on 4 vCPUs (AMD EPYC).", "Our DFT code, HSE06 single point with band energies (15 atoms, 32 k-points, bands at 3 k-points): 63 s on 16 vCPUs (AMD EPYC).", "Our DFT code, r²SCAN single point with band energies (15 atoms, 96 k-points, bands at 4 k-points): 14 s on 4 vCPUs (AMD EPYC).", "Our DFT code, r²SCAN DFPT Γ-point phonons, permittivity and Born charges with their ground state (15 atoms, 48 k-points, further k-points of its own for the field's response): 33 s on 16 vCPUs (Intel Xeon).", "pydefect, finite-size charge corrections, 21 runs: 2 to 3 s each on 4 vCPUs, summing to 45 s.", "Its runs, timed or not, include those on the perfect crystal, and any on an element, but not those behind its hull of competing phases."]}}